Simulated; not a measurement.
{"formula": "ScCrPd4Ga2", "space_group": "P4/mmm", "property": "magnetic moments under pressure", "method": {"name": "r²SCAN, from cells of slightly less and more volume with the shape and atoms relaxed, at 0 K", "program": "dft", "known_error": "In our tests of r²SCAN on three strongly magnetic metals, the net moment's fall with pressure was within 12% of the measured one in two of them, but three times too small in YFe₂, and in 29 crystals whose d ln m/d ln V was 1 or more, another meta-GGA found no magnetic order in half, and typically differed by a factor of two in the rest."}, "notes": ["The remaining notes are on the crystal's structure and ground state.", "r²SCAN puts the magnetic metals Cr, Fe and Co too low in energy beside many of their compounds, so one that has been made can seem unstable, most of all where that element is among its competing phases.", "r²SCAN can give a metal moments that are too large, or that the real one lacks, and can choose the wrong order."], "caution": "The crystal's structure or ground state is in some doubt; see the notes after the results.", "structure": {"cell": {"a": 4.058, "c": 7.357}, "sites": [["Sc", "1a", 0, 0, 0], ["Cr", "1d", 0.5, 0.5, 0.5], ["Pd", "4i", 0, 0.5, 0.2522], ["Ga", "1b", 0, 0, 0.5], ["Ga", "1c", 0.5, 0.5, 0]], "relaxed_in": "r²SCAN", "starting_structure": "a calculated one from the Open Quantum Materials Database"}, "values": {"log_moment_slope_with_log_volume": 0.49, "hydrostatic_bulk_modulus_GPa": 147}, "ground_state": {"method": "r²SCAN", "program": "dft", "energy_above_hull_meV_per_atom": 47, "magnetic_order": "antiferromagnetic"}, "notes_on_the_results": {"notes": ["With 2% less and more volume (steps of 0.02 in ln V), and the shape and atoms relaxed, in the same magnetic order, the pressure changes by +3.08 and −2.78 GPa, which is a bulk modulus of 147 GPa. Each 1% of volume changes a by 0.36% and c by 0.28%.", "The integral of the spin density's size, which is 0.55 μB per atom, changes by −0.99% when squeezed and by +0.98% when stretched, so d ln m/d ln V is 0.49.", "The remaining notes are on the crystal's structure and ground state.", "The crystal's relaxation moved far from the starting structure."]}, "run_times": {"this_property": ["r²SCAN relaxation in a fixed cell, 7 runs (16 atoms, 392 k-points, spin-polarised): from 41 s (1 step) to 59 s (3 steps) on 16 vCPUs (Intel Xeon), summing to 6.1 min."]}}